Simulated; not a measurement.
{"subject": "a clean grain boundary", "material": "Sn (β-tin)", "boundary": "Σ5 (310)[001] symmetric tilt boundary", "method": "Plane-wave PAW DFT in our DFT code, at 0 K, without vibrations or spin–orbit coupling. The cell is a periodic bicrystal of 92 atoms, with two equivalent boundaries about 15 Å apart. r²SCAN relaxed its atoms (to 0.01 eV/Å, from a shaken start in place of the program's test for saddles) and its third vector, with the other two held at r²SCAN's bulk lattice. The boundary's energy is the bicrystal's excess over the perfect crystal, on the same k-points in the plane. The work of separation is the energy to part one boundary into two faces in the same repeat, so it has no plastic work and no larger reconstruction. The faces are as the cut leaves them, and may keep part of the boundary. r²SCAN relaxed the faces on a coarser mesh, and their energy is on the bicrystal's. The values in PBEsol and RPBE are single points on r²SCAN's structures, scaled evenly to each method's own bulk volume. The bicrystal's mesh has 40 k-points, a Gaussian smearing of 0.15 eV is extrapolated to none, and the smooth cutoff's middle is 450 eV in r²SCAN, 450 eV in PBEsol and 450 eV in RPBE. The search for lower electronic states was on for these energies.", "search": "Potentials only proposed the structures. 21,767 trials, many with annealing, varied the grains' slide and the boundary's number of atoms, in repeats of up to 4 coincidence cells. Most ran on the learned potential NEP89, and the learned potential PET-MAD ranked the best. The first two searches, which were independent, ended on the same energy. r²SCAN relaxed 9 candidates, and this is the lowest that ended soundly, or the simplest within 0.003 J/m² plus 0.7% of it. The cut is the weakest that the potential found among 65 flat and wavy ones, with the two weakest compared in r²SCAN.", "lab_check": "This sort missed its lab check, of clean boundaries in metals. The median of three of our higher-energy boundaries stood for a polycrystal. The energies were measured hot, and ours are at 0 K. Works of separation are unchecked.", "our_tests": "These are of samples from all our crystals. Of 62 boundaries searched again, about three times as long and from other seeds, 4 fell by 3 to 5% in energy and no other by over 1%. In 30, grains 1.7 times as thick changed the energy by 1.3% on average (at most 6.5%), and the excess volume by 0.03 Å (10% of its mean). Relaxing 13 again, with no symmetry and the program's own tolerances and test for saddles, left 12 within 0.5%, while one grain of the other transformed. On six, VASP's r²SCAN was within 3% of our DFT code's in the work of separation, and in the energy within 4%, or 0.003 J/m² for a twin of 0.02.", "doubts": ["In our r²SCAN single points α-tin lies about 0.12 eV an atom below β-tin, and the simple hexagonal form only 0.006 above, so open or wide cores may be favoured.", "Some of these results are doubtful; see the notes after them."], "geometry": {"relation": "The upper grain is the lower one turned by 180° about the boundary's normal.", "disorientation_deg": 36.9, "lower_grain's_directions": {"x": "[001]", "y": "[1-30]"}, "r²SCAN_lattice_constants_A": [5.883, 5.883, 3.189], "in_series": ["symmetric tilt about [001], at 36.9° (the tilt angle, which is 0° on (100))", "twins by 180° about the boundary's normal"]}, "boundary_energy_J_m2": {"r²SCAN": 0.269, "PBEsol": 0.295, "RPBE": 0.192}, "work_of_separation_J_m2": {"r²SCAN": 0.75, "PBEsol": 0.94, "RPBE": 0.46}, "agreement": "The methods agree on the sign of the boundary's energy, and span 38% of r²SCAN's value. The methods agree on the sign of the work of separation, and span 64% of r²SCAN's value.", "r²SCAN_plain_faces": {"about": "r²SCAN relaxed the perfect crystal's slab, 14 Å thick or more and in its smallest repeat, at the flat cut on this plane that the potential found weakest. Where the grains' planes differ, it's the mean of their two slabs. The work to those faces is the work of that cleaving less the boundary's energy. ", "work_of_cleaving_the_perfect_crystal_J_m2": 1.0, "work_of_separation_to_those_faces_J_m2": 0.73}, "r²SCAN_form": {"about": "A bond joins atoms within 4.12 Å. An atom is disturbed if its nearest shells, of twelve or more atoms, lie, as a root mean square, over a tenth of the shortest bond from their places in either grain. A hole's radius is the distance from its middle to the nearest nucleus. Counts are for one boundary.", "excess_volume_A3_per_A2": 0.3, "repeat_in_coincidence_cells": 3, "repeat's_area_A2": 89.0, "the_boundary's_plane_is": "no mirror or glide plane", "disturbed_atoms_per_nm2": 32.6, "net_bonds_missing_per_nm2": 3.4, "bonds_cut_in_separation_per_nm2": 29.2, "shortest_distances_A": {"bicrystal": {"Sn–Sn": 2.93}, "bulk": {"Sn–Sn": 3.05}}, "roomiest_hole's_radius_A": {"bicrystal": 2.56, "bulk": 2.27}}, "r²SCAN_sites": {"about": "The 12 most disturbed of the boundary's unlike sites, and then the bulk's.", "columns": ["element", "height_over_the_boundary_A", "in_each_repeat", "bonds", "shortest_bond_A", "mean_bond_A", "voronoi_volume_A3", "bader_charge_e"], "rows": [["Sn", -0.04, 1, 10, 2.96, 3.46, 29.4, -0.05], ["Sn", -1.18, 1, 10, 2.96, 3.41, 27.5, -0.03], ["Sn", 1.11, 1, 10, 2.97, 3.41, 27.6, -0.03], ["Sn", 0.63, 1, 9, 3.0, 3.34, 29.5, 0.01], ["Sn", -0.74, 1, 9, 3.0, 3.34, 29.5, 0.01], ["Sn", 0.02, 1, 10, 2.93, 3.48, 29.8, 0.02], ["Sn", -0.11, 1, 10, 2.94, 3.48, 29.8, 0.04], ["Sn", 1.52, 1, 9, 2.98, 3.37, 28.6, 0.0], ["Sn", -1.58, 1, 9, 2.98, 3.37, 28.6, 0.0], ["Sn", -1.61, 1, 9, 3.03, 3.36, 29.6, 0.01], ["Sn", 1.5, 1, 9, 3.03, 3.36, 29.6, 0.01], ["Sn", 1.49, 1, 10, 3.02, 3.46, 29.8, 0.03], ["Sn", "bulk", null, 10, 3.05, 3.37, 27.6, 0.0]]}, "r²SCAN_other_forms": [{"repeat_in_coincidence_cells": 1, "boundary_energy_J_m2": 0.274, "excess_volume_A3_per_A2": 0.08}, {"repeat_in_coincidence_cells": 3, "boundary_energy_J_m2": 0.282, "excess_volume_A3_per_A2": 0.34}], "r²SCAN_structure": {"about": "The relaxed bicrystal, in Cartesian Å. One boundary lies at z = 14.56, and the other at about 0.", "cell": [[9.566, 0.0, 0.0], [1.594, 9.302, 0.0], [0.0, 0.0, 29.123]], "atoms": ["Sn 4.93 3.61 0.02", "Sn 9.30 0.78 0.63", "Sn 4.14 0.96 1.11", "Sn 3.03 7.41 1.49", "Sn 9.37 7.31 1.50", "Sn 6.27 7.36 1.52", "Sn 2.03 4.77 2.55", "Sn 8.42 4.69 2.68", "Sn 5.22 4.76 2.70", "Sn 9.05 1.84 3.42", "Sn 2.61 1.92 3.54", "Sn 5.95 1.88 3.58", "Sn 3.56 8.39 4.37", "Sn 9.93 8.35 4.38", "Sn 6.75 8.38 4.43", "Sn 1.18 5.58 5.40", "Sn 4.36 5.63 5.45", "Sn 7.56 5.62 5.45", "Sn 3.68 2.76 6.24", "Sn 10.01 2.76 6.26", "Sn 6.83 2.80 6.34", "Sn 9.22 9.30 7.21", "Sn 1.26 0.00 7.24", "Sn 6.04 9.30 7.27", "Sn 2.06 6.50 8.13", "Sn 5.23 6.53 8.23", "Sn 8.46 6.54 8.25", "Sn 9.14 3.68 9.02", "Sn 2.77 3.68 9.03", "Sn 5.96 3.70 9.08", "Sn 8.35 0.93 10.05", "Sn 1.98 0.92 10.10", "Sn 5.15 0.92 10.12", "Sn 10.74 7.42 10.90", "Sn 7.41 7.42 10.94", "Sn 4.26 7.40 11.05", "Sn 10.01 4.60 11.73", "Sn 3.62 4.48 11.86", "Sn 6.82 4.58 11.91", "Sn 1.39 1.99 12.95", "Sn 7.86 1.94 12.98", "Sn 4.63 1.89 12.99", "Sn 8.95 8.34 13.38", "Sn 4.57 8.50 13.82", "Sn 9.70 5.68 14.45", "Sn 3.18 5.70 14.52", "Sn 6.23 5.70 14.58", "Sn 1.86 8.52 15.19", "Sn 7.02 8.34 15.67", "Sn 8.13 1.90 16.05", "Sn 1.79 1.99 16.06", "Sn 4.90 1.94 16.08", "Sn 9.13 4.54 17.12", "Sn 2.74 4.62 17.24", "Sn 5.94 4.55 17.26", "Sn 2.11 7.46 17.98", "Sn 8.55 7.38 18.10", "Sn 5.21 7.42 18.14", "Sn 7.60 0.92 18.93", "Sn 1.23 0.95 18.94", "Sn 4.41 0.93 18.99", "Sn 9.98 3.72 19.96", "Sn 6.80 3.67 20.01", "Sn 3.60 3.68 20.01", "Sn 7.49 6.55 20.80", "Sn 1.15 6.54 20.82", "Sn 4.33 6.50 20.90", "Sn 1.94 0.01 21.77", "Sn 9.90 9.30 21.80", "Sn 5.13 0.01 21.83", "Sn 9.10 2.81 22.70", "Sn 5.93 2.77 22.79", "Sn 2.70 2.76 22.81", "Sn 2.02 5.63 23.58", "Sn 8.39 5.62 23.59", "Sn 5.20 5.61 23.65", "Sn 2.81 8.37 24.61", "Sn 9.19 8.39 24.66", "Sn 6.01 8.38 24.68", "Sn 0.42 1.88 25.46", "Sn 3.75 1.88 25.50", "Sn 6.90 1.90 25.61", "Sn 1.15 4.70 26.29", "Sn 7.54 4.82 26.42", "Sn 4.34 4.72 26.47", "Sn 9.77 7.31 27.51", "Sn 3.30 7.36 27.54", "Sn 6.53 7.41 27.56", "Sn 2.21 0.97 27.95", "Sn 6.59 0.80 28.38", "Sn 1.46 3.62 29.01", "Sn 7.98 3.61 29.08"]}, "notes_on_the_results": {"doubts": ["Few or none of the search's random starts led straight to this form, so a lower one may well exist.", "With all its atoms free, the cleaved cell's thin grains or its second boundary changed, and r²SCAN's work of separation was 0.75 J/m². So the half of it around that boundary was held, which can leave the work a few per cent high.", "On the final mesh the cleaved cell has a force of 0.2 eV/Å left, counting its held atoms.", "The grains are distorted even in their middles (an atom's neighbours lie up to 0.17 Å from their places), so the two boundaries interact. ", "Its other forms may differ from it only in their grains' thickness.", "63% of the cell's atoms fit neither grain, so this is a wide layer, perhaps of another phase, whose energy needn't be a sharp boundary's and may depend on the cell."]}, "run_times": ["search for the boundary's low forms, on the learned potential NEP89 (in LAMMPS) and the learned potential PET-MAD, 6 runs: 724 to 1,054 s each on 16 vCPUs (AMD EPYC, Intel Xeon).", "r²SCAN relaxation of the bulk, in our DFT code (2 atoms): 117 s on 16 vCPUs (AMD EPYC).", "r²SCAN relaxation of one form of the boundary, with single points of it and of the perfect crystal, in our DFT code, 8 runs (36 to 104 atoms): 329 to 1,892 s each on 16 vCPUs (AMD EPYC 9755, Intel Xeon).", "r²SCAN relaxation of one form of the boundary, with single points of it and of the perfect crystal, in our DFT code (32 atoms): 2,109 s on 8 vCPUs (Intel Xeon).", "r²SCAN single points of the bicrystal and the perfect crystal, in our DFT code (92 atoms): 359 s on 16 vCPUs (AMD EPYC).", "search for the weakest cut, on the learned potential PET-MAD, 2 runs (92 atoms): 56 to 85 s each on 16 vCPUs (AMD EPYC, Intel Xeon).", "r²SCAN relaxation and single point of the cleaved cell, in our DFT code, 4 runs (92 atoms): 388 to 1,052 s each on 32 vCPUs (AMD EPYC, Intel Xeon).", "PBEsol relaxation of the bulk, in our DFT code (2 atoms): 77 s on 16 vCPUs (AMD EPYC).", "PBEsol single points of the bicrystal and the perfect crystal, in our DFT code (92 atoms): 23 s on one H100.", "PBEsol single point of the cleaved cell, in our DFT code (92 atoms): 23 s on one H100.", "RPBE relaxation of the bulk, in our DFT code (2 atoms): 103 s on 16 vCPUs (AMD EPYC).", "RPBE single points of the bicrystal and the perfect crystal, in our DFT code (92 atoms): 19 s on one H100.", "RPBE single point of the cleaved cell, in our DFT code (92 atoms): 18 s on one H100.", "r²SCAN single points of the bicrystal and the perfect crystal, in our DFT code, 2 runs (36 to 98 atoms): 23 to 25 s each on one H100.", "search for the perfect crystal's weakest flat cut, on the learned potential PET-MAD (16 atoms): 26 s on 8 vCPUs (AMD EPYC).", "r²SCAN relaxation and single point of the cleaved cell, in our DFT code (16 atoms): 162 s on 8 vCPUs (Intel Xeon)."]}